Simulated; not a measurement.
{"formula": "La4B3C4", "space_group": "P2/m", "property": "optical response and colour of a metal", "method": {"name": "r²SCAN", "program": "dft", "known_error": "In our tests on 21 metals, its reflectance near 633 nm missed the measured one by 4 percentage points in the median, but by 19 to 28 in copper, TiN and AuAl₂, and in an earlier test by 38 in VN."}, "notes": ["The spectrum is that of independent particles, without local fields or spin–orbit coupling. The free electrons' damping isn't calculated, but taken as 0.1 eV. The transitions between bands are smeared by 0.1 eV, and their lifetimes, which would smooth peaks and dips, are left out.", "A reflectance is a flat surface's at normal incidence, and the colour is that of its mirror reflection in daylight. They and ε are means over polarisations. The film is free-standing and has that mean ε, and the sunlight is AM1.5G. The sphere is far smaller than the wavelength, and a value for a range is a mean over photon energy. The dip is the lowest clear local minimum from 390 to 750 nm, and its place is only rough.", "r²SCAN misplaces the f levels of La, so the transitions from or to them are unreliable.", "The lowest plasmon is taken as the first energy at which ε₁ rises through zero with an ε₂ under 2, or under 5 if that zero is sharp. The strongest peak of energy loss can lie far higher. Over 8 eV ε₁ often grazes zero, so the plasmon can be many eV wide, and another zero could have counted. Its energy hasn't been tested against measurement."], "values": {"unscreened_plasma_energy_of_free_electrons_eV": 2.41, "least_unscreened_plasma_energy_over_polarisations_eV": 2.01, "polarisation_of_plasmon_and_onset": "in the direction in which the crystal conducts best", "lowest_plasmon_eV": 12.09, "interband_onset_eV": null, "reflectance_percent": {"450 nm": 27, "550 nm": 29, "633 nm": 30, "650 nm": 29}, "permittivity_at_633_nm": {"ε1": 3.0, "ε2": 7.4}, "dip_in_reflectance": {"wavelength_nm": 440, "reflectance_percent": 27}, "interband_ε2": {"0.5 eV": 31, "0.75 eV": 19, "1 eV": 13, "1.25 eV": 13, "1.5 eV": 11, "2 eV": 7.3, "3 eV": 5.4, "5 eV": 7.0}, "colour_CIELAB": {"L*": 61, "a*": 1, "b*": 3, "C*": 3}, "sunlight_absorbed_by_an_opaque_piece_percent": 63, "daylight_through_a_10_nm_film_percent": 53, "width_of_hyperbolic_range_eV": 0.0, "absorption_of_a_small_sphere_in_water_um2_per_um3": {"400 to 700 nm": 14, "700 to 1350 nm": 12}, "mean_interband_ε2_from_800_to_2500_nm": 16}, "structure": {"cell": {"a": 3.951, "b": 3.895, "c": 12.339, "beta": 98.19}, "sites": [["La", "2m", 0.2853, 0, 0.3459], ["La", "2n", 0.3169, 0.5, 0.8716], ["B", "1a", 0, 0, 0], ["B", "2n", 0.1295, 0.5, 0.5558], ["C", "2m", 0.1602, 0, 0.1149], ["C", "2n", 0.2263, 0.5, 0.6734]], "relaxed_in": "r²SCAN", "starting_structure": "a guess, made by putting other elements into another crystal's structure, and relaxing or resizing it with learned potentials"}, "ground_state": {"method": "r²SCAN", "program": "dft", "energy_above_hull_meV_per_atom": 17, "magnetic_order": "none"}, "notes_on_the_results": {"notes": ["The free electrons' plasma energy is 2.41 eV (2.6 perpendicular to the bc plane, 2.6 along b and 2.0 along c). The plasmon is given for light polarised in the direction in which the crystal conducts best. That polarisation's ε₁ first rises through zero at 1.35 eV, but with an ε₂ of 5.3 that is too damped to count as a plasmon. The lowest zero that is sharp, or has little loss, is the plasmon at 12.09 eV.", "Up to 8 eV, the mean ε₂ of the transitions between bands has local peaks of 31 at 0.5 eV and 7.3 at 3.6 eV. For light polarised in the direction in which the crystal conducts best, the ε₂ of the transitions between bands is already over 1 at 0.3 eV, the lowest energy that is looked at, so no onset is given. A clear window, in which it stays under 1 just above the plasmon, is looked for only where the plasmon lies under 5 eV.", "At 633 nm, by axis, ε is 0.18 + 15i nearly perpendicular to the ab plane, 3.9 + 3.4i along b and 5.0 + 4.3i at 4° from a. Depending on the polarisation, the reflectance runs from 18 to 48%, a contrast of 30 points.", "The absorption of a small sphere of it in water has no strong, clear peak between 0.5 and 5 eV, but rises to 40 μm² per μm³ by 5 eV. The sphere's plasmon needs ε₁ near −3.5 and a small ε₂.", "From 0.3 eV, the lowest energy that is looked at, to 1.66 eV, ε₁ is negative for one polarisation and positive for another, and that is the widest of several such stretches. But to count as hyperbolic it has to be larger in size than ε₂ in both, and no such range is 0.05 eV wide. Within that stretch it comes nearest at 0.96 eV, where ε is −8.0 + 13i nearly perpendicular to the bc plane and 14 + 18i at 7° from c.", "The remaining notes are on the crystal's structure and ground state.", "The crystal's relaxation began in space group P-1 with 11 atoms in the primitive cell, and ended within 0.03 Å of the higher symmetry of space group P2/m."]}, "run_times": {"this_property": ["r²SCAN single point with independent-particle optics (11 atoms, 324 k-points, 140 bands, k·p interpolation between the k-points): 80 s on 16 vCPUs (AMD EPYC)."]}}